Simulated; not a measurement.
{"series": "Exchange of hydroxide, oxide or water for L, with a charge of 0, to give Hf(IV) with 1 × L, at a net charge of +2", "what_changes": "the ligand L", "about": "These values are gathered from the members' own records, and the series may have further members that aren't given here. A pair of members is compared in the methods that have both. The methods disagree on it if two put it in opposite orders, each by more than any stated margin, and it's otherwise too close to tell if one is within that margin. Signs are counted likewise. A percentage is null where the mean size is within the margin. Agreement between methods doesn't show that they're right.", "quantities": [{"quantity": "log₁₀ K of exchange, with 12 outer waters", "methods_and_checks": ["Single points in def2-TZVPD and SMD water, with any CCSD(T) in a local approximation (DLPNO) and near its basis limit, on B3LYP-D4's structures and vibrations of the lowest forms that a learned potential proposed, at 25 °C. Any CCSD(T) has ωB97M-V's outer waters. All methods share their arrangements, which scatter by about 6 kJ/mol a solute, so small differences between members may be chance. We found too few measured constants of this sort to check it. As a rough guide, this is the check of our binding constants. Against 553 binding constants that were measured, or follow from measured constants, ωB97M-V's values with 12 outer waters were 2.5 powers of ten off on average (50% of their mean size), with a mean error of +1.8."], "members": [{"member": "1-hydroxyethane-1,1-diphosphonate, as C₂H₈O₇P₂", "note": "[Hf(OH)₂(H₂O)₆]²⁺ + C₂H₈O₇P₂ ⇌ [Hf(C₂H₆O₇P₂)(H₂O)₆]²⁺ + 2 H₂O.", "ωB97M-V": 13.4, "PBE0-D3(BJ)": 12.5, "r²SCAN-D4": 9.7}, {"member": "8-hydroxyquinolinate, as C₉H₇NO", "note": "[Hf(OH)₂(H₂O)₆]²⁺ + C₉H₇NO ⇌ [Hf(C₉H₆NO)(OH)(H₂O)₅]²⁺ + 2 H₂O.", "ωB97M-V": 10.4, "PBE0-D3(BJ)": 11.0, "r²SCAN-D4": 9.7}, {"member": "L-lactate, as C₃H₆O₃", "note": "[Hf(OH)₂(H₂O)₆]²⁺ + C₃H₆O₃ ⇌ [Hf(C₃H₄O₃)(H₂O)₆]²⁺ + 2 H₂O.", "ωB97M-V": 9.5, "PBE0-D3(BJ)": 9.7, "r²SCAN-D4": 9.0}, {"member": "L-malate, as C₄H₆O₅", "note": "[Hf(OH)₂(H₂O)₆]²⁺ + C₄H₆O₅ ⇌ [Hf(C₄H₄O₅)(H₂O)₅]²⁺ + 3 H₂O.", "ωB97M-V": 5.6, "PBE0-D3(BJ)": 7.7, "r²SCAN-D4": 4.9}, {"member": "L-tartrate, as C₄H₆O₆", "note": "[Hf(OH)₂(H₂O)₆]²⁺ + C₄H₆O₆ ⇌ [Hf(C₄H₄O₆)(H₂O)₆]²⁺ + 2 H₂O.", "ωB97M-V": 8.7, "PBE0-D3(BJ)": 9.5, "r²SCAN-D4": 7.5}, {"member": "acetate, as C₂H₄O₂", "note": "[Hf(OH)₂(H₂O)₆]²⁺ + C₂H₄O₂ ⇌ [Hf(C₂H₃O₂)(OH)(H₂O)₄]²⁺ + 3 H₂O.", "ωB97M-V": 4.3, "PBE0-D3(BJ)": 6.3, "r²SCAN-D4": 4.2, "CCSD(T)": 5.9}, {"member": "acetohydroxamate, as C₂H₅NO₂", "note": "[Hf(OH)₂(H₂O)₆]²⁺ + C₂H₅NO₂ ⇌ [Hf(C₂H₄NO₂)(OH)(H₂O)₄]²⁺ + 3 H₂O.", "ωB97M-V": 8.5, "PBE0-D3(BJ)": 10.9, "r²SCAN-D4": 8.8, "CCSD(T)": 10.6}, {"member": "acetylacetonate, as C₅H₈O₂", "note": "[Hf(OH)₂(H₂O)₆]²⁺ + C₅H₈O₂ ⇌ [Hf(C₅H₇O₂)(OH)(H₂O)₄]²⁺ + 3 H₂O.", "ωB97M-V": 8.2, "PBE0-D3(BJ)": 12.5, "r²SCAN-D4": 10.6}, {"member": "ammonia, as NH₃", "note": "[Hf(OH)₂(H₂O)₆]²⁺ + NH₃ ⇌ [Hf(NH₃)(OH)₂(H₂O)₅]²⁺ + H₂O.", "ωB97M-V": 4.6, "PBE0-D3(BJ)": 4.0, "r²SCAN-D4": 3.5, "CCSD(T)": 4.7}, {"member": "catecholate, as C₆H₆O₂", "note": "[Hf(OH)₂(H₂O)₆]²⁺ + C₆H₆O₂ ⇌ [Hf(C₆H₄O₂)(H₂O)₆]²⁺ + 2 H₂O.", "ωB97M-V": 5.3, "PBE0-D3(BJ)": 7.0, "r²SCAN-D4": 5.4}, {"member": "citrate, as C₆H₈O₇", "note": "[Hf(OH)₂(H₂O)₆]²⁺ + C₆H₈O₇ ⇌ [Hf(C₆H₆O₇)(H₂O)₅]²⁺ + 3 H₂O.", "ωB97M-V": 11.5, "PBE0-D3(BJ)": 12.3, "r²SCAN-D4": 10.2}, {"member": "ethylene glycol, as C₂H₆O₂", "note": "[Hf(OH)₂(H₂O)₆]²⁺ + C₂H₆O₂ ⇌ [Hf(C₂H₅O₂)(OH)(H₂O)₆]²⁺ + H₂O.", "ωB97M-V": 0.8, "PBE0-D3(BJ)": 1.0, "r²SCAN-D4": 0.1, "CCSD(T)": 1.0}, {"member": "ethylenediaminetetraacetate, as C₁₀H₁₆N₂O₈", "note": "[Hf(OH)₂(H₂O)₆]²⁺ + C₁₀H₁₆N₂O₈ ⇌ [Hf(C₁₀H₁₄N₂O₈)(H₂O)₂]²⁺ + 6 H₂O.", "ωB97M-V": 15.6, "PBE0-D3(BJ)": 20.0, "r²SCAN-D4": 14.4}, {"member": "fluoride, as HF", "note": "[Hf(OH)₂(H₂O)₆]²⁺ + HF ⇌ [HfF(OH)(H₂O)₅]²⁺ + 2 H₂O.", "ωB97M-V": 9.6, "PBE0-D3(BJ)": 11.2, "r²SCAN-D4": 8.7, "CCSD(T)": 10.5}, {"member": "glycinate, as C₂H₅NO₂", "note": "[Hf(OH)₂(H₂O)₆]²⁺ + C₂H₅NO₂ ⇌ [Hf(C₂H₅NO₂)(OH)₂(H₂O)₃]²⁺ + 3 H₂O.", "ωB97M-V": 5.0, "PBE0-D3(BJ)": 7.4, "r²SCAN-D4": 5.0, "CCSD(T)": 6.8}, {"member": "glycolate, as C₂H₄O₃", "note": "[Hf(OH)₂(H₂O)₆]²⁺ + C₂H₄O₃ ⇌ [Hf(C₂H₂O₃)(H₂O)₆]²⁺ + 2 H₂O.", "ωB97M-V": 7.8, "PBE0-D3(BJ)": 8.1, "r²SCAN-D4": 7.2, "CCSD(T)": 9.2}, {"member": "hydroxylamine, as NH₂OH", "note": "[Hf(OH)₂(H₂O)₆]²⁺ + NH₂OH ⇌ [Hf(NH₂O)(OH)(H₂O)₅]²⁺ + 2 H₂O.", "ωB97M-V": 4.4, "PBE0-D3(BJ)": 6.8, "r²SCAN-D4": 5.2, "CCSD(T)": 6.2}, {"member": "malonate, as C₃H₄O₄", "note": "[Hf(OH)₂(H₂O)₆]²⁺ + C₃H₄O₄ ⇌ [Hf(C₃H₂O₄)(H₂O)₆]²⁺ + 2 H₂O.", "ωB97M-V": 10.8, "PBE0-D3(BJ)": 11.2, "r²SCAN-D4": 10.1}, {"member": "maltolate, as C₆H₆O₃", "note": "[Hf(OH)₂(H₂O)₆]²⁺ + C₆H₆O₃ ⇌ [Hf(C₆H₅O₃)(OH)(H₂O)₄]²⁺ + 3 H₂O.", "ωB97M-V": 10.4, "PBE0-D3(BJ)": 14.0, "r²SCAN-D4": 11.2}, {"member": "oxalate, as C₂H₂O₄", "note": "[Hf(OH)₂(H₂O)₆]²⁺ + C₂H₂O₄ ⇌ [Hf(C₂O₄)(H₂O)₆]²⁺ + 2 H₂O.", "ωB97M-V": 12.9, "PBE0-D3(BJ)": 13.8, "r²SCAN-D4": 11.9, "CCSD(T)": 14.4}, {"member": "peroxide, as H₂O₂", "note": "[Hf(OH)₂(H₂O)₆]²⁺ + H₂O₂ ⇌ [Hf(HO₂)(OH)(H₂O)₅]²⁺ + 2 H₂O.", "ωB97M-V": 4.6, "PBE0-D3(BJ)": 6.0, "r²SCAN-D4": 5.2, "CCSD(T)": 6.0}, {"member": "phenolate, as C₆H₆O", "note": "[Hf(OH)₂(H₂O)₆]²⁺ + C₆H₆O ⇌ [Hf(C₆H₅O)(OH)(H₂O)₆]²⁺ + H₂O.", "ωB97M-V": 3.4, "PBE0-D3(BJ)": 2.1, "r²SCAN-D4": 2.1}, {"member": "phosphate, as H₃PO₄", "note": "[Hf(OH)₂(H₂O)₆]²⁺ + H₃PO₄ ⇌ [Hf(HPO₄)(H₂O)₆]²⁺ + 2 H₂O.", "ωB97M-V": 7.4, "PBE0-D3(BJ)": 7.0, "r²SCAN-D4": 4.8, "CCSD(T)": 8.6}, {"member": "picolinate, as C₆H₅NO₂", "note": "[Hf(OH)₂(H₂O)₆]²⁺ + C₆H₅NO₂ ⇌ [Hf(C₆H₄NO₂)(OH)(H₂O)₅]²⁺ + 2 H₂O.", "ωB97M-V": 6.8, "PBE0-D3(BJ)": 7.7, "r²SCAN-D4": 5.2}, {"member": "salicylate, as C₇H₆O₃", "note": "[Hf(OH)₂(H₂O)₆]²⁺ + C₇H₆O₃ ⇌ [Hf(C₇H₄O₃)(H₂O)₆]²⁺ + 2 H₂O.", "ωB97M-V": 10.2, "PBE0-D3(BJ)": 9.8, "r²SCAN-D4": 8.6}, {"member": "silicate, as H₄SiO₄", "note": "[Hf(OH)₂(H₂O)₆]²⁺ + H₄SiO₄ ⇌ [Hf(H₃SiO₄)(OH)(H₂O)₅]²⁺ + 2 H₂O.", "ωB97M-V": 2.2, "PBE0-D3(BJ)": 4.4, "r²SCAN-D4": 1.7, "CCSD(T)": 3.4}], "agreement": {"margin": 0.5, "all methods": {"on_each_member's_sign": {"agree": 25, "disagree": 0, "too_close_to_tell": 1}, "on_each_pair's_order": {"agree": 255, "disagree": 15, "too_close_to_tell": 55}}, "PBE0-D3(BJ) against ωB97M-V": {"on_each_member's_sign": {"agree": 26, "disagree": 0}, "on_each_pair's_order": {"agree": 268, "disagree": 13, "too_close_to_tell": 44}, "mean_difference": 1.23, "mean_absolute_difference_as_percent_of_the_mean_size": 19.4, "mean_absolute_difference_in_changes_between_members_as_percent_of_their_mean_size": 40.7}, "r²SCAN-D4 against ωB97M-V": {"on_each_member's_sign": {"agree": 25, "disagree": 0, "too_close_to_tell": 1}, "on_each_pair's_order": {"agree": 265, "disagree": 8, "too_close_to_tell": 52}, "mean_difference": -0.654, "mean_absolute_difference_as_percent_of_the_mean_size": 13.4, "mean_absolute_difference_in_changes_between_members_as_percent_of_their_mean_size": 29.8}, "CCSD(T) against ωB97M-V": {"on_each_member's_sign": {"agree": 12, "disagree": 0}, "on_each_pair's_order": {"agree": 56, "disagree": 0, "too_close_to_tell": 10}, "mean_difference": 1.27, "mean_absolute_difference_as_percent_of_the_mean_size": 21.1, "mean_absolute_difference_in_changes_between_members_as_percent_of_their_mean_size": 17.9}}}, {"quantity": "log₁₀ K of exchange, with no outer waters", "methods_and_checks": ["Single points in def2-TZVPD and SMD water, with any CCSD(T) in a local approximation (DLPNO) and near its basis limit, on B3LYP-D4's structures and vibrations of the lowest forms that a learned potential proposed, at 25 °C. Each species' form was chosen by ωB97M-V, allowing for outer waters, and so needn't be its lowest without them, or in another method. We found too few measured constants of this sort to check it. As a rough guide, this is the check of our binding constants. Against 553 binding constants that were measured, or follow from measured constants, ωB97M-V's values with no outer waters were 9.3 powers of ten off on average (185% of their mean size), with a mean error of +9.3."], "members": [{"member": "1-hydroxyethane-1,1-diphosphonate, as C₂H₈O₇P₂", "note": "[Hf(OH)₂(H₂O)₆]²⁺ + C₂H₈O₇P₂ ⇌ [Hf(C₂H₆O₇P₂)(H₂O)₆]²⁺ + 2 H₂O.", "ωB97M-V": 18.3, "PBE0-D3(BJ)": 18.5, "r²SCAN-D4": 16.6, "LC-ωPBE-D3(BJ)": 20.4}, {"member": "8-hydroxyquinolinate, as C₉H₇NO", "note": "[Hf(OH)₂(H₂O)₆]²⁺ + C₉H₇NO ⇌ [Hf(C₉H₆NO)(OH)(H₂O)₅]²⁺ + 2 H₂O.", "ωB97M-V": 6.8, "PBE0-D3(BJ)": 7.7, "r²SCAN-D4": 6.4, "LC-ωPBE-D3(BJ)": 8.2}, {"member": "L-lactate, as C₃H₆O₃", "note": "[Hf(OH)₂(H₂O)₆]²⁺ + C₃H₆O₃ ⇌ [Hf(C₃H₄O₃)(H₂O)₆]²⁺ + 2 H₂O.", "ωB97M-V": 6.4, "PBE0-D3(BJ)": 6.7, "r²SCAN-D4": 5.8, "LC-ωPBE-D3(BJ)": 7.3}, {"member": "L-malate, as C₄H₆O₅", "note": "[Hf(OH)₂(H₂O)₆]²⁺ + C₄H₆O₅ ⇌ [Hf(C₄H₄O₅)(H₂O)₅]²⁺ + 3 H₂O.", "ωB97M-V": 8.0, "PBE0-D3(BJ)": 8.6, "r²SCAN-D4": 7.3, "LC-ωPBE-D3(BJ)": 9.6}, {"member": "L-tartrate, as C₄H₆O₆", "note": "[Hf(OH)₂(H₂O)₆]²⁺ + C₄H₆O₆ ⇌ [Hf(C₄H₄O₆)(H₂O)₆]²⁺ + 2 H₂O.", "ωB97M-V": 7.7, "PBE0-D3(BJ)": 8.1, "r²SCAN-D4": 7.0, "LC-ωPBE-D3(BJ)": 8.7}, {"member": "acetate, as C₂H₄O₂", "note": "[Hf(OH)₂(H₂O)₆]²⁺ + C₂H₄O₂ ⇌ [Hf(C₂H₃O₂)(OH)(H₂O)₄]²⁺ + 3 H₂O.", "ωB97M-V": 6.3, "PBE0-D3(BJ)": 7.5, "r²SCAN-D4": 5.6, "LC-ωPBE-D3(BJ)": 8.3, "CCSD(T)": 7.9}, {"member": "acetohydroxamate, as C₂H₅NO₂", "note": "[Hf(OH)₂(H₂O)₆]²⁺ + C₂H₅NO₂ ⇌ [Hf(C₂H₄NO₂)(OH)(H₂O)₄]²⁺ + 3 H₂O.", "ωB97M-V": 12.2, "PBE0-D3(BJ)": 13.6, "r²SCAN-D4": 11.6, "LC-ωPBE-D3(BJ)": 14.0, "CCSD(T)": 14.3}, {"member": "acetylacetonate, as C₅H₈O₂", "note": "[Hf(OH)₂(H₂O)₆]²⁺ + C₅H₈O₂ ⇌ [Hf(C₅H₇O₂)(OH)(H₂O)₄]²⁺ + 3 H₂O.", "ωB97M-V": 8.5, "PBE0-D3(BJ)": 11.6, "r²SCAN-D4": 10.3, "LC-ωPBE-D3(BJ)": 9.0}, {"member": "ammonia, as NH₃", "note": "[Hf(OH)₂(H₂O)₆]²⁺ + NH₃ ⇌ [Hf(NH₃)(OH)₂(H₂O)₅]²⁺ + H₂O.", "ωB97M-V": 2.8, "PBE0-D3(BJ)": 3.6, "r²SCAN-D4": 2.8, "LC-ωPBE-D3(BJ)": 3.7, "CCSD(T)": 3.0}, {"member": "catecholate, as C₆H₆O₂", "note": "[Hf(OH)₂(H₂O)₆]²⁺ + C₆H₆O₂ ⇌ [Hf(C₆H₄O₂)(H₂O)₆]²⁺ + 2 H₂O.", "ωB97M-V": 4.8, "PBE0-D3(BJ)": 5.4, "r²SCAN-D4": 4.8, "LC-ωPBE-D3(BJ)": 5.5}, {"member": "citrate, as C₆H₈O₇", "note": "[Hf(OH)₂(H₂O)₆]²⁺ + C₆H₈O₇ ⇌ [Hf(C₆H₆O₇)(H₂O)₅]²⁺ + 3 H₂O.", "ωB97M-V": 11.1, "PBE0-D3(BJ)": 11.7, "r²SCAN-D4": 9.8, "LC-ωPBE-D3(BJ)": 13.3}, {"member": "ethylene glycol, as C₂H₆O₂", "note": "[Hf(OH)₂(H₂O)₆]²⁺ + C₂H₆O₂ ⇌ [Hf(C₂H₅O₂)(OH)(H₂O)₆]²⁺ + H₂O.", "ωB97M-V": 0.2, "PBE0-D3(BJ)": 0.7, "r²SCAN-D4": 0.5, "LC-ωPBE-D3(BJ)": 0.2, "CCSD(T)": 0.4}, {"member": "ethylenediaminetetraacetate, as C₁₀H₁₆N₂O₈", "note": "[Hf(OH)₂(H₂O)₆]²⁺ + C₁₀H₁₆N₂O₈ ⇌ [Hf(C₁₀H₁₄N₂O₈)(H₂O)₂]²⁺ + 6 H₂O.", "ωB97M-V": 22.3, "PBE0-D3(BJ)": 22.9, "r²SCAN-D4": 17.5, "LC-ωPBE-D3(BJ)": 25.6}, {"member": "fluoride, as HF", "note": "[Hf(OH)₂(H₂O)₆]²⁺ + HF ⇌ [HfF(OH)(H₂O)₅]²⁺ + 2 H₂O.", "ωB97M-V": 12.1, "PBE0-D3(BJ)": 13.1, "r²SCAN-D4": 12.4, "LC-ωPBE-D3(BJ)": 13.7, "CCSD(T)": 13.0}, {"member": "glycinate, as C₂H₅NO₂", "note": "[Hf(OH)₂(H₂O)₆]²⁺ + C₂H₅NO₂ ⇌ [Hf(C₂H₅NO₂)(OH)₂(H₂O)₃]²⁺ + 3 H₂O.", "ωB97M-V": 8.2, "PBE0-D3(BJ)": 9.2, "r²SCAN-D4": 7.5, "LC-ωPBE-D3(BJ)": 9.9, "CCSD(T)": 10.1}, {"member": "glycolate, as C₂H₄O₃", "note": "[Hf(OH)₂(H₂O)₆]²⁺ + C₂H₄O₃ ⇌ [Hf(C₂H₂O₃)(H₂O)₆]²⁺ + 2 H₂O.", "ωB97M-V": 6.3, "PBE0-D3(BJ)": 6.7, "r²SCAN-D4": 5.9, "LC-ωPBE-D3(BJ)": 7.2, "CCSD(T)": 7.7}, {"member": "hydroxylamine, as NH₂OH", "note": "[Hf(OH)₂(H₂O)₆]²⁺ + NH₂OH ⇌ [Hf(NH₂O)(OH)(H₂O)₅]²⁺ + 2 H₂O.", "ωB97M-V": 6.1, "PBE0-D3(BJ)": 7.9, "r²SCAN-D4": 7.0, "LC-ωPBE-D3(BJ)": 7.6, "CCSD(T)": 8.0}, {"member": "malonate, as C₃H₄O₄", "note": "[Hf(OH)₂(H₂O)₆]²⁺ + C₃H₄O₄ ⇌ [Hf(C₃H₂O₄)(H₂O)₆]²⁺ + 2 H₂O.", "ωB97M-V": 6.7, "PBE0-D3(BJ)": 7.2, "r²SCAN-D4": 6.1, "LC-ωPBE-D3(BJ)": 7.9}, {"member": "maltolate, as C₆H₆O₃", "note": "[Hf(OH)₂(H₂O)₆]²⁺ + C₆H₆O₃ ⇌ [Hf(C₆H₅O₃)(OH)(H₂O)₄]²⁺ + 3 H₂O.", "ωB97M-V": 11.7, "PBE0-D3(BJ)": 13.2, "r²SCAN-D4": 11.3, "LC-ωPBE-D3(BJ)": 13.1}, {"member": "oxalate, as C₂H₂O₄", "note": "[Hf(OH)₂(H₂O)₆]²⁺ + C₂H₂O₄ ⇌ [Hf(C₂O₄)(H₂O)₆]²⁺ + 2 H₂O.", "ωB97M-V": 12.0, "PBE0-D3(BJ)": 12.1, "r²SCAN-D4": 10.9, "LC-ωPBE-D3(BJ)": 13.1, "CCSD(T)": 13.4}, {"member": "peroxide, as H₂O₂", "note": "[Hf(OH)₂(H₂O)₆]²⁺ + H₂O₂ ⇌ [Hf(HO₂)(OH)(H₂O)₅]²⁺ + 2 H₂O.", "ωB97M-V": 3.9, "PBE0-D3(BJ)": 4.7, "r²SCAN-D4": 4.6, "LC-ωPBE-D3(BJ)": 4.4, "CCSD(T)": 5.3}, {"member": "phenolate, as C₆H₆O", "note": "[Hf(OH)₂(H₂O)₆]²⁺ + C₆H₆O ⇌ [Hf(C₆H₅O)(OH)(H₂O)₆]²⁺ + H₂O.", "ωB97M-V": 0.8, "PBE0-D3(BJ)": 1.2, "r²SCAN-D4": 0.5, "LC-ωPBE-D3(BJ)": 1.3}, {"member": "phosphate, as H₃PO₄", "note": "[Hf(OH)₂(H₂O)₆]²⁺ + H₃PO₄ ⇌ [Hf(HPO₄)(H₂O)₆]²⁺ + 2 H₂O.", "ωB97M-V": 8.3, "PBE0-D3(BJ)": 8.9, "r²SCAN-D4": 7.5, "LC-ωPBE-D3(BJ)": 10.0, "CCSD(T)": 9.6}, {"member": "picolinate, as C₆H₅NO₂", "note": "[Hf(OH)₂(H₂O)₆]²⁺ + C₆H₅NO₂ ⇌ [Hf(C₆H₄NO₂)(OH)(H₂O)₅]²⁺ + 2 H₂O.", "ωB97M-V": 7.5, "PBE0-D3(BJ)": 7.5, "r²SCAN-D4": 5.8, "LC-ωPBE-D3(BJ)": 8.1}, {"member": "salicylate, as C₇H₆O₃", "note": "[Hf(OH)₂(H₂O)₆]²⁺ + C₇H₆O₃ ⇌ [Hf(C₇H₄O₃)(H₂O)₆]²⁺ + 2 H₂O.", "ωB97M-V": 5.3, "PBE0-D3(BJ)": 5.3, "r²SCAN-D4": 3.9, "LC-ωPBE-D3(BJ)": 6.3}, {"member": "silicate, as H₄SiO₄", "note": "[Hf(OH)₂(H₂O)₆]²⁺ + H₄SiO₄ ⇌ [Hf(H₃SiO₄)(OH)(H₂O)₅]²⁺ + 2 H₂O.", "ωB97M-V": 4.4, "PBE0-D3(BJ)": 6.1, "r²SCAN-D4": 4.3, "LC-ωPBE-D3(BJ)": 6.1, "CCSD(T)": 5.6}], "agreement": {"margin": 0.5, "all methods": {"on_each_member's_sign": {"agree": 24, "disagree": 0, "too_close_to_tell": 2}, "on_each_pair's_order": {"agree": 268, "disagree": 12, "too_close_to_tell": 45}}, "PBE0-D3(BJ) against ωB97M-V": {"on_each_member's_sign": {"agree": 25, "disagree": 0, "too_close_to_tell": 1}, "on_each_pair's_order": {"agree": 280, "disagree": 2, "too_close_to_tell": 43}, "mean_difference": 0.808, "mean_absolute_difference_as_percent_of_the_mean_size": 10.1, "mean_absolute_difference_in_changes_between_members_as_percent_of_their_mean_size": 13.6}, "r²SCAN-D4 against ωB97M-V": {"on_each_member's_sign": {"agree": 24, "disagree": 0, "too_close_to_tell": 2}, "on_each_pair's_order": {"agree": 275, "disagree": 5, "too_close_to_tell": 45}, "mean_difference": -0.577, "mean_absolute_difference_as_percent_of_the_mean_size": 11.0, "mean_absolute_difference_in_changes_between_members_as_percent_of_their_mean_size": 22.3}, "LC-ωPBE-D3(BJ) against ωB97M-V": {"on_each_member's_sign": {"agree": 25, "disagree": 0, "too_close_to_tell": 1}, "on_each_pair's_order": {"agree": 281, "disagree": 0, "too_close_to_tell": 44}, "mean_difference": 1.3, "mean_absolute_difference_as_percent_of_the_mean_size": 16.2, "mean_absolute_difference_in_changes_between_members_as_percent_of_their_mean_size": 15.0}, "CCSD(T) against ωB97M-V": {"on_each_member's_sign": {"agree": 11, "disagree": 0, "too_close_to_tell": 1}, "on_each_pair's_order": {"agree": 58, "disagree": 0, "too_close_to_tell": 8}, "mean_difference": 1.29, "mean_absolute_difference_as_percent_of_the_mean_size": 18.7, "mean_absolute_difference_in_changes_between_members_as_percent_of_their_mean_size": 15.3}}}, {"quantity": "the product's shortest bond from the centre to that ligand, in Å", "methods_and_checks": ["B3LYP-D4 in C-PCM water, with no outer waters. Each species' form was chosen by ωB97M-V, allowing for outer waters, and so needn't be its lowest without them, or in another method."], "members": [{"member": "1-hydroxyethane-1,1-diphosphonate, as C₂H₈O₇P₂", "note": "In [Hf(C₂H₆O₇P₂)(H₂O)₆]²⁺.", "B3LYP-D4": 2.086}, {"member": "8-hydroxyquinolinate, as C₉H₇NO", "note": "In [Hf(C₉H₆NO)(OH)(H₂O)₅]²⁺.", "B3LYP-D4": 2.075}, {"member": "L-lactate, as C₃H₆O₃", "note": "In [Hf(C₃H₄O₃)(H₂O)₆]²⁺.", "B3LYP-D4": 1.993}, {"member": "L-malate, as C₄H₆O₅", "note": "In [Hf(C₄H₄O₅)(H₂O)₅]²⁺.", "B3LYP-D4": 2.012}, {"member": "L-tartrate, as C₄H₆O₆", "note": "In [Hf(C₄H₄O₆)(H₂O)₆]²⁺.", "B3LYP-D4": 2.01}, {"member": "acetate, as C₂H₄O₂", "note": "In [Hf(C₂H₃O₂)(OH)(H₂O)₄]²⁺.", "B3LYP-D4": 2.217}, {"member": "acetohydroxamate, as C₂H₅NO₂", "note": "In [Hf(C₂H₄NO₂)(OH)(H₂O)₄]²⁺.", "B3LYP-D4": 2.121}, {"member": "acetylacetonate, as C₅H₈O₂", "note": "In [Hf(C₅H₇O₂)(OH)(H₂O)₄]²⁺.", "B3LYP-D4": 2.115}, {"member": "ammonia, as NH₃", "note": "In [Hf(NH₃)(OH)₂(H₂O)₅]²⁺.", "B3LYP-D4": 2.348}, {"member": "catecholate, as C₆H₆O₂", "note": "In [Hf(C₆H₄O₂)(H₂O)₆]²⁺.", "B3LYP-D4": 2.058}, {"member": "citrate, as C₆H₈O₇", "note": "In [Hf(C₆H₆O₇)(H₂O)₅]²⁺.", "B3LYP-D4": 2.099}, {"member": "ethylene glycol, as C₂H₆O₂", "note": "In [Hf(C₂H₅O₂)(OH)(H₂O)₆]²⁺.", "B3LYP-D4": 1.973}, {"member": "ethylenediaminetetraacetate, as C₁₀H₁₆N₂O₈", "note": "In [Hf(C₁₀H₁₄N₂O₈)(H₂O)₂]²⁺.", "B3LYP-D4": 2.077}, {"member": "fluoride, as HF", "note": "In [HfF(OH)(H₂O)₅]²⁺.", "B3LYP-D4": 1.983}, {"member": "glycinate, as C₂H₅NO₂", "note": "In [Hf(C₂H₅NO₂)(OH)₂(H₂O)₃]²⁺.", "B3LYP-D4": 2.32}, {"member": "glycolate, as C₂H₄O₃", "note": "In [Hf(C₂H₂O₃)(H₂O)₆]²⁺.", "B3LYP-D4": 1.999}, {"member": "hydroxylamine, as NH₂OH", "note": "In [Hf(NH₂O)(OH)(H₂O)₅]²⁺.", "B3LYP-D4": 2.054}, {"member": "malonate, as C₃H₄O₄", "note": "In [Hf(C₃H₂O₄)(H₂O)₆]²⁺.", "B3LYP-D4": 2.076}, {"member": "maltolate, as C₆H₆O₃", "note": "In [Hf(C₆H₅O₃)(OH)(H₂O)₄]²⁺.", "B3LYP-D4": 2.109}, {"member": "oxalate, as C₂H₂O₄", "note": "In [Hf(C₂O₄)(H₂O)₆]²⁺.", "B3LYP-D4": 2.118}, {"member": "peroxide, as H₂O₂", "note": "In [Hf(HO₂)(OH)(H₂O)₅]²⁺.", "B3LYP-D4": 2.087}, {"member": "phenolate, as C₆H₆O", "note": "In [Hf(C₆H₅O)(OH)(H₂O)₆]²⁺.", "B3LYP-D4": 2.013}, {"member": "phosphate, as H₃PO₄", "note": "In [Hf(HPO₄)(H₂O)₆]²⁺.", "B3LYP-D4": 2.117}, {"member": "picolinate, as C₆H₅NO₂", "note": "In [Hf(C₆H₄NO₂)(OH)(H₂O)₅]²⁺.", "B3LYP-D4": 2.114}, {"member": "salicylate, as C₇H₆O₃", "note": "In [Hf(C₇H₄O₃)(H₂O)₆]²⁺.", "B3LYP-D4": 2.018}, {"member": "silicate, as H₄SiO₄", "note": "In [Hf(H₃SiO₄)(OH)(H₂O)₅]²⁺.", "B3LYP-D4": 2.015}]}]}